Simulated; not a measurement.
{"formula": "Zn3BeTe4", "space_group": "P-43m", "property": "Pockels effect", "method": {"name": "r²SCAN perturbation theory for χ⁽²⁾, the Raman tensors and the Born charges, and r²SCAN+rVV10 finite displacements for the vibrations at Γ, in a clamped cell at 0 K and at low optical frequency", "program": "The DFT code, with our own scripts for combining those by Veithen, Gonze and Ghosez's formula", "known_error": "In our tests on ten bulk crystals with gaps over 1.5 eV in r²SCAN, a main entry was typically 16% from the measured one and 0.6 to 1.3 times it, but three or four times off against films of AlN and GaN, and other entries were rougher."}, "notes": ["r is in Voigt's notation, with x, y and z along a, b and c. Symmetry gives the entries that aren't listed, and all change sign in the inverted crystal.", "Each largest value is over all polarisations of the light and directions of the field. The field's sense, which isn't given, is the one that makes r positive, and its parts' signs follow that.", "A field E changes the refractive index n by −n³rE/2.", "A direction in square brackets is a lattice vector's.", "The values leave out spin–orbit coupling.", "The remaining notes are on the crystal's structure and ground state.", "The gap in r²SCAN+rVV10 is typically 20 to 30% too narrow, by our tests.", "With spin–orbit coupling a gap in r²SCAN+rVV10 is usually too narrow, so it needn't be nearer the real one than the gap without."], "values": {"largest_r_pm_per_V": 2.86, "largest_n3r_pm_per_V": 59.7, "largest_n3r_over_the_permittivity_along_the_field_pm_per_V": 6.07, "of_the_largest_r": {"light_polarised": "along [111]", "field": "along [111]", "electrons_part_pm_per_V": 2.81, "ions_part_pm_per_V": 0.05, "clamped_permittivity_along_the_field": 9.84, "vibrations_that_give_most": [{"frequency_cm-1": 72, "part_pm_per_V": 0.33, "kinetic_energy": "69% on Te and 29% on Zn"}, {"frequency_cm-1": 419, "part_pm_per_V": -0.22, "kinetic_energy": "96% on Be"}]}, "r_pm_per_V": {"r41": -2.48}, "electrons_parts_pm_per_V": {"r41": -2.43}, "ions_parts_pm_per_V": {"r41": -0.05}, "refractive_index": 2.754}, "structure": {"cell": {"a": 5.972}, "sites": [["Zn", "3c", 0, 0.5, 0.5], ["Be", "1a", 0, 0, 0], ["Te", "4e", 0.2393, 0.2393, 0.2393]], "relaxed_in": "r²SCAN+rVV10", "starting_structure": "a calculated one, made by putting other elements into a structure from the Materials Project or the Crystallography Open Database and relaxing it with the learned potential PET-OMat"}, "ground_state": {"method": "r²SCAN+rVV10", "program": "dft", "energy_above_hull_meV_per_atom": 12, "magnetic_order": "none"}, "notes_on_the_results": {"notes": ["The electrons' response keeps r²SCAN's own gap, which is about 2.3 eV on its k-mesh, though a mesh can miss the band edges. The cell is clamped, as above its acoustic resonances, so the part that a piezoelectric strain adds is left out.", "The product n³r is largest for about the same light and field as r.", "The ratio of n³r to the clamped permittivity along the field is largest for about the same light and field as r."]}, "run_times": {"this_property": ["r²SCAN DFPT Raman tensors and χ⁽²⁾ with their ground state (8 atoms, 4×4×4 k-mesh, 7×7×7 k-mesh for the density and further k-points of its own for the field's response): 25 s on 16 vCPUs (AMD EPYC 9R45).", "r²SCAN+rVV10 finite-difference Γ-point phonons with their ground state (8 atoms, 5×5×5 k-mesh): 64 s on 4 vCPUs (Intel Xeon 6975P-C).", "r²SCAN DFPT permittivity and Born charges with their ground state (8 atoms, 5×5×5 k-mesh, further k-points of its own for the field's response): 41 s on 4 vCPUs (Intel Xeon 6975P-C).", "Together these used 14 vCPU-minutes."]}}